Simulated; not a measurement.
{"formula": "Sc3C2", "space_group": "R-3c", "property": "optical response and colour of a metal", "method": {"name": "r²SCAN", "program": "dft", "known_error": "In our tests on 21 metals, its reflectance near 633 nm missed the measured one by 4 percentage points in the median, but by 19 to 28 in copper, TiN and AuAl₂, and in an earlier test by 38 in VN."}, "notes": ["The spectrum is that of independent particles, without local fields or spin–orbit coupling. The free electrons' damping isn't calculated, but taken as 0.1 eV. The transitions between bands are smeared by 0.1 eV, and their lifetimes, which would smooth peaks and dips, are left out.", "A reflectance is a flat surface's at normal incidence, and the colour is that of its mirror reflection in daylight. They and ε are means over polarisations. The film is free-standing and has that mean ε, and the sunlight is AM1.5G. The sphere is far smaller than the wavelength, and a value for a range is a mean over photon energy.", "These are the figures of the magnetic order that is given, and can change much with that order. The plasma energy and colour can be far off if the moments are false.", "The lowest plasmon is taken as the first energy at which ε₁ rises through zero with an ε₂ under 2, or under 5 if that zero is sharp. The strongest peak of energy loss can lie far higher. Over 8 eV ε₁ often grazes zero, so the plasmon can be many eV wide, and another zero could have counted. Its energy hasn't been tested against measurement."], "caution": "The crystal's structure or ground state is in some doubt; see the notes after the results.", "structure": {"cell": {"a": 5.719, "c": 16.168}, "sites": [["Sc", "18e", 0.3105, 0, 0.25], ["C", "12c", 0, 0, 0.1544]], "relaxed_in": "r²SCAN", "starting_structure": "a calculated one from the Alexandria database"}, "values": {"unscreened_plasma_energy_of_free_electrons_eV": 2.3, "least_unscreened_plasma_energy_over_polarisations_eV": 1.63, "polarisation_of_plasmon_and_onset": "along c", "lowest_plasmon_eV": 11.48, "interband_onset_eV": null, "reflectance_percent": {"450 nm": 35, "550 nm": 39, "633 nm": 42, "650 nm": 43}, "permittivity_at_633_nm": {"ε1": 4.2, "ε2": 13}, "interband_ε2": {"0.5 eV": 15, "0.75 eV": 7.8, "1 eV": 6.7, "1.25 eV": 10, "1.5 eV": 13, "2 eV": 12, "3 eV": 8.8, "5 eV": 7.6}, "colour_CIELAB": {"L*": 69, "a*": 1, "b*": 6, "C*": 6}, "sunlight_absorbed_by_an_opaque_piece_percent": 60, "daylight_through_a_10_nm_film_percent": 38, "width_of_hyperbolic_range_eV": 0.14, "absorption_of_a_small_sphere_in_water_um2_per_um3": {"400 to 700 nm": 17, "700 to 1350 nm": 5.5}, "mean_interband_ε2_from_800_to_2500_nm": 9.6}, "ground_state": {"method": "r²SCAN", "program": "dft", "energy_above_hull_meV_per_atom": 74, "magnetic_order": "ferromagnetic", "kind_of_order_is_decided_in_this_method": false}, "notes_on_the_results": {"notes": ["The free electrons' plasma energy is 2.30 eV (1.6 across c and 3.2 along c). The plasmon is given for light polarised along c, where the crystal conducts best. That polarisation's ε₁ first rises through zero at 1.02 eV, but with an ε₂ of 5.4 that is too damped to count as a plasmon. The lowest zero that is sharp, or has little loss, is the plasmon at 11.48 eV.", "Up to 8 eV, the mean ε₂ of the transitions between bands has local peaks of 16 at 1.8 eV, 9.2 at 4.3 eV and 6.7 at 7.0 eV. For light polarised along c, the ε₂ of the transitions between bands is already over 1 at 0.3 eV, the lowest energy that is looked at, so no onset is given. A clear window, in which it stays under 1 just above the plasmon, is looked for only where the plasmon lies under 5 eV.", "At 633 nm, depending on the polarisation, it reflects 41% across c and 45% along c, a contrast of 5 points by the unrounded values.", "The absorption of a small sphere of it in water has no strong, clear peak between 0.5 and 5 eV, but rises to 49 μm² per μm³ by 5 eV. The sphere's plasmon needs ε₁ near −3.5 and a small ε₂.", "From 0.71 eV to 0.85 eV the crystal is hyperbolic: ε₁ is negative for one polarisation and positive for another, and in both larger in size than ε₂. The loss matters least at 0.76 eV, where ε is 9.8 + 7.8i across c and −14 + 11i along c. Its lower end is set by the positive ε₁, and just beyond it ε is 8.4 + 8.5i across c. Its upper end is set by the negative ε₁, and just beyond it ε is −8.1 + 8.2i along c.", "The remaining notes are on the crystal's structure and ground state.", "Another structure of this formula, one from Alexandria in space group P-3m1, lies 48 meV per atom below the crystal.", "The magnetic order is undecided, since the lowest states are too close to rank with confidence. DFT often gives a metal weak moments that the real one lacks, so this one's may not be real."]}, "run_times": {"this_property": ["r²SCAN single point with independent-particle optics (10 atoms, 675 k-points, 120 bands, k·p interpolation between the k-points, spin-polarised): 47 s on 16 vCPUs (AMD EPYC)."]}}